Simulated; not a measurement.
{"formula": "Sm2UO6", "space_group": "Immm", "property": "band gap", "method": {"name": "HSE06, without phonons or spin–orbit coupling, but for the values that name the coupling", "program": "our DFT code", "known_error": "In our three tests on gaps that end in an empty f level, HSE06 without spin–orbit coupling lay 0 to 1.1 eV above the measured optical gap."}, "notes": ["HSE06's band edges were sought on its k-mesh, at points where the ground state's bands lie at or near their edges, and where its own levels pointed to a narrower gap. So a place that symmetry doesn't fix is usually taken from those bands, and is only rough.", "Real 4f levels can lie within the gap, and absorb light below it.", "Coordinates of k are in the reciprocal axes of the conventional cell.", "The remaining notes are on the crystal's structure and ground state.", "Sm is calculated as trivalent, with its 4f electrons held in the core, so their moment and levels are left out. Its PAW file is pslibrary's, regenerated with an added f projector that was set by agreement with VASP.", "Sm's empty 4f level may really lie below the conduction band, and narrow the gap.", "The ground state's values with spin–orbit coupling are our DFT code's without it, plus the changes that VASP finds in r²SCAN, since our DFT code can't add it with our PAW files that hold 4f electrons in the core."], "caution": "The crystal's structure or ground state is in some doubt; see the notes after the results.", "structure": {"cell": {"a": 3.874, "b": 5.43, "c": 11.244}, "sites": [["Sm", "4i", 0, 0, 0.3345], ["U", "2a", 0, 0, 0], ["O", "4h", 0, 0.2728, 0.5], ["O", "8l", 0, 0.2376, 0.1532]], "relaxed_in": "r²SCAN", "starting_structure": "a calculated one from the Alexandria database"}, "values": {"band_gap_eV": 3.11, "gap_type": "indirect", "valence_top_at": "near k = (0.39, 0, 0)", "conduction_bottom_at": "zone-boundary point k = (0.5, 0, 0.5)", "least_direct_gap_eV": 3.2, "least_direct_gap_at": "near k = (0.43, 0, 0.03)", "band_gap_with_spin_orbit_eV": 2.99, "least_direct_gap_with_spin_orbit_eV": 3.08}, "ground_state": {"method": "r²SCAN", "program": "our DFT code", "energy_above_hull_meV_per_atom": 0, "band_gap_eV": 1.91, "band_gap_with_spin_orbit_eV": 1.79, "magnetic_order_without_4f_moments": "none"}, "notes_on_the_results": {"notes": ["The gap with spin–orbit coupling is HSE06's, less the 0.12 eV that the coupling takes from the gap in VASP's r²SCAN on this structure. That is only an estimate, and may be too wide, since VASP's band edges weren't searched for. The least direct gap with it is estimated in the same way. The coupling can't be added in our DFT code, since our PAW files with 4f electrons in the core are only scalar-relativistic.", "The remaining notes are on the crystal's structure and ground state.", "The ground state's band edges weren't searched for again with spin–orbit coupling, so its gap with that may be too wide."]}, "run_times": {"this_property": ["Our DFT code, HSE06 single point with band energies (9 atoms, 72 k-points, bands at 7 k-points): 65 s on 16 vCPUs (Intel Xeon)."]}}